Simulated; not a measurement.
{"formula": "CsMoO2(PO4)", "space_group": "Fddd", "property": "effective masses", "method": {"name": "r²SCAN without spin–orbit coupling or phonons, as the bare bands' conductivity masses, averaged over each edge's carriers at 300 K", "program": "The DFT code and BoltzTraP2 26.3.1"}, "notes": ["A carrier's mass is the harmonic mean over directions.", "The distance to the next band is the least at one k-point, among the states within 0.1 eV of the edge.", "A density-of-states mass gives the effective density of states at 300 K, and can lie under the conductivity mass where a band isn't parabolic.", "Values are capped at 50 mₑ. A heavier mass is only rough, and the interpolation's noise can make it far too light.", "Coordinates of k are in the reciprocal axes of the conventional cell.", "The remaining notes are on the crystal's structure and ground state.", "In a wide-gap oxide of Ti, V, Nb, Ta, Mo or W, the gap in r²SCAN is typically 0 to 15% below the measured edge of absorption, by our tests."], "caution": "Some of these results are doubtful; see the notes after them.", "structure": {"origin_choice": 2, "cell": {"a": 11.006, "b": 12.787, "c": 16.161}, "sites": [["Cs", "16e", 0.317, 0.125, 0.125], ["Mo", "16f", 0.125, 0.4077, 0.125], ["P", "16g", 0.125, 0.125, 0.4954], ["O", "32h", 0.0297, 0.073, 0.4373], ["O", "32h", 0.0656, 0.0393, 0.7032], ["O", "32h", 0.0619, 0.3232, 0.194]], "relaxed_in": "r²SCAN", "starting_structure": "a measured one from the Crystallography Open Database"}, "values": {"electron_mass_mₑ": 7.2, "electron_masses_by_direction_mₑ": {"along a": 3.3, "along c": 9.6, "along b": "over 50"}, "electron_density_of_states_mass_mₑ": 12, "effective_density_of_conduction_states_at_300_K_per_cm3": 1e+21, "conduction_bottom_at": "near k = (0.89, 0, 0)", "distance_to_the_next_conduction_band_eV": 0.0, "hole_mass_mₑ": 18, "hole_masses_by_direction_mₑ": {"along c": 11, "along a": 20, "along b": 46}, "hole_density_of_states_mass_mₑ": 10, "effective_density_of_valence_states_at_300_K_per_cm3": 8.5e+20, "valence_top_at": "Γ", "distance_to_the_next_valence_band_eV": 0.0}, "ground_state": {"method": "r²SCAN", "program": "dft", "energy_above_hull_meV_per_atom": 0, "magnetic_order": "none"}, "notes_on_the_results": {"notes": ["Electrons, whose edge lies at a point near k = (0.89, 0, 0): 3.33 mₑ along a, 9.63 along c and 74 along b, with a harmonic mean of 7.19. Their density-of-states mass, with all bands and valleys, is 11.8 mₑ. At the edge's own wavevector, the next band lies 0.02 eV higher. Among the states within 0.1 eV of the edge, that vertical distance falls to zero."], "on_the_method": {"known_error": "We have no test on bands as narrow as its electrons' and holes', whose masses depend strongly on the functional, and whose real carriers often hop as small polarons."}}, "run_times": {"this_property": ["r²SCAN single point with band energies, 5 runs (36 atoms, 16 k-points): from 14 s (bands at 24 k-points) to 88 s (bands at 320 k-points) on 16 vCPUs (AMD EPYC), summing to 4.8 min.", "r²SCAN single point with band energies (36 atoms, 16 k-points, bands at 1 k-point): 19 s on 4 vCPUs (AMD EPYC).", "BoltzTraP2, band interpolation and Boltzmann transport (36 atoms, 13 bands, 384 irreducible k-points): 4 s on 4 vCPUs (Intel Xeon).", "Together these used 78 vCPU-minutes."]}}